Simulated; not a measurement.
{"material": "amorphous SiO₂/largely crystalline HfO₂ with an oxide layer of 75% Be and 25% Ce", "family": "dipole layers between amorphous silica and largely crystalline hafnia", "design": {"dopant": "Be", "codopant": "Ce", "share": 25}, "added_cations_1e14_per_cm2": {"Be": 5.44, "Ce": 1.81}, "method": "Learned potentials made this structure. NEP89 quenched the two films, and PET-MAD relaxed them, and then, with every mass set to 25 u, melted the middle of the stack at 5000 K, held it at 3200 K for 4.5 ps, cooled it to 1400 K in 9 ps and then to 100 K, and relaxed it. r²SCAN at 500 eV (PAW, Γ point, dipole correction) then relaxed it for up to 12 steps, towards 0.12 eV/Å. Atoms tagged 0 stayed where the potentials put them, and those tagged 2 moved as one body. The undoped stacks' and crystalline oxides' values were calculated beforehand in the DFT code, with the same PAW files. A threshold shift is the vacuum step of a blank, which is the same stack with a layer of HfO₂, less this stack's.", "check_against_measurements": "This method missed its check: for six elements, differences between mean shifts were 0.32 V off, where 0.25 was allowed and predicting no change gives 0.44. That supports a large change's direction, and not its size. The other quantities are unchecked. No measured shift was compared for Be. No measured shift was compared for Ce.", "limits": "There is no silicon channel, gate metal or fixed charge, and the layer was put at the interface by hand. The potentials have no explicit long-range electrostatics. PET-MAD's energies favour large dipoles more than r²SCAN's do, so it probably exaggerates differences between layers. The slab's free faces can set its gap. The melt's height is fixed by an assumed volume for each oxide, which the added thickness mostly repeats.", "note": "This is one small glass. Its step scatters from glass to glass by 0.6 to 1.2 V, depending on the layer, so only the mean of many is a prediction. A state's shares are as the DFT code divides it among the atoms, and another division would give other shares.", "zero_of_the_shifts": "The blank only adds HfO₂ to HfO₂, which should shift nothing, yet its vacuum step lies 0.26 ± 0.05 V from that of the stack with no layer, for an unknown cause. So the zero of these shifts is unsure by about that much, and those from the blank were mostly more negative than the measured ones. This layer's mean shift is negative from the blank and positive from the stack with no layer, so the calculation doesn't show which way it moves a threshold.", "threshold_shift_of_all_cells_V": {"mean": -0.1, "standard_error": 0.067, "cells": 124, "mean_from_the_stack_with_no_layer": 0.153}, "r2SCAN": {"vacuum_step_hafnia_less_silica_eV": -0.563, "slab_gap_eV": 1.421, "highest_filled_state_shares": {"Si": 0.0, "O": 0.95, "Hf": 0.05, "Be": 0.0, "Ce": 0.0}, "lowest_empty_state_shares": {"Si": 0.0, "O": 0.04, "Hf": 0.0, "Be": 0.0, "Ce": 0.96}, "threshold_shift_V": -0.841, "largest_force_left_eV_per_angstrom": 0.127, "dopants": {"Be": {"effective_coordination_number": 3.21, "oxygen_bond_angstrom": 1.569, "share_of_its_oxygens_on_Si": 0.47, "share_of_its_oxygens_on_Hf": 0.59}, "Ce": {"effective_coordination_number": 4.61, "oxygen_bond_angstrom": 2.195, "share_of_its_oxygens_on_Si": 0.7, "share_of_its_oxygens_on_Hf": 0.4}}, "Si_O_Si_bridges": 39, "oxygens_on_one_Si": 18, "O_O_bonds": 0}, "structure_from_the_learned_potentials": {"cell_angstrom": [10.5, 10.5, 28.0], "elements": "Si O Si O O Si Si O Si O O O O Si O Si O O O O Si O Si O O Si Si Si O O O O Si O O Si O O O Si O O O Si O Si O O O O O O O Si Si O O O O O O O Si Si Si O Si O O Si O O O Hf O O O Hf Hf O Hf O O O O O O O O O O Hf O O O Hf O O O Hf O O O O O Hf O O O Hf O Hf O Hf Hf O Hf O O O O O Hf Hf O Hf Hf O O O Hf O Hf Hf O O Hf O O O Hf O Hf Hf O Be Ce O O O O O O Ce O Be Be O O Be Be Be", "tags": "000011000110111111111010000111101010110101001101010011001110000000001100122111212212122122211111112122112221221221221211122211112212211221222111111111111111111111", "positions_angstrom": [[4.75, 7.036, 8.619], [2.42, 5.132, 5.873], [0.911, 1.338, 6.138], [9.968, 1.146, 5.369], [7.494, 4.962, 12.679], [7.359, 5.669, 9.293], [4.015, 5.354, 6.251], [6.361, 6.863, 8.829], [9.177, 10.267, 5.802], [10.352, 7.939, 9.942], [1.076, 9.697, 16.788], [8.077, 5.046, 7.972], [3.947, 10.039, 11.045], [5.398, 0.316, 11.474], [6.362, 4.808, 10.279], [0.662, 8.45, 15.796], [0.708, 4.231, 10.375], [1.654, 8.33, 14.527], [4.269, 0.265, 8.748], [2.097, 9.025, 9.197], [1.872, 4.79, 9.343], [4.184, 5.686, 7.86], [3.644, 9.443, 9.513], [8.884, 2.545, 8.084], [4.571, 6.675, 5.463], [6.017, 2.934, 6.226], [1.333, 4.062, 6.467], [8.727, 0.902, 13.713], [9.697, 7.472, 12.572], [5.703, 6.723, 12.19], [6.468, 9.752, 11.99], [9.097, 10.41, 7.442], [0.89, 3.296, 11.729], [2.568, 8.235, 5.482], [3.192, 4.778, 10.3], [8.727, 3.839, 7.111], [0.824, 1.725, 11.399], [6.166, 1.146, 10.19], [7.56, 3.459, 6.021], [5.358, 7.402, 13.635], [10.188, 4.301, 6.473], [0.161, 9.79, 11.896], [1.618, 2.688, 5.632], [0.97, 7.788, 8.835], [1.578, 6.296, 8.892], [10.092, 0.682, 11.321], [4.386, 8.223, 7.559], [8.854, 1.33, 12.154], [6.209, 0.022, 7.478], [9.584, 0.623, 9.808], [0.701, 8.116, 7.3], [10.209, 9.089, 5.282], [10.224, 3.922, 12.653], [3.317, 4.639, 11.943], [6.171, 10.5, 5.848], [0.667, 1.459, 7.738], [8.602, 5.963, 10.284], [4.852, 4.262, 12.3], [4.225, 7.879, 9.881], [5.818, 1.536, 5.386], [7.659, 10.104, 5.272], [1.819, 3.884, 7.988], [4.148, 8.184, 5.936], [5.887, 1.155, 8.587], [1.2, 8.951, 5.996], [4.926, 4.071, 5.833], [9.696, 1.158, 8.328], [5.078, 9.391, 5.346], [2.375, 3.376, 12.353], [6.108, 5.172, 11.857], [1.77, 10.483, 6.008], [5.759, 2.565, 7.797], [0.809, 7.01, 16.547], [4.378, 2.504, 22.304], [0.378, 9.508, 20.715], [0.965, 4.582, 14.953], [4.702, 1.066, 12.73], [5.381, 9.196, 18.547], [7.044, 7.754, 21.201], [4.144, 7.673, 18.813], [4.381, 6.003, 22.303], [3.235, 0.755, 22.726], [9.478, 0.838, 19.008], [5.677, 7.753, 22.673], [7.002, 4.159, 19.049], [0.38, 6.006, 20.715], [5.628, 9.507, 20.717], [9.136, 2.438, 17.169], [0.425, 4.254, 22.67], [8.154, 2.504, 20.912], [8.156, 6.005, 20.91], [10.267, 3.079, 15.416], [8.28, 6.383, 16.86], [9.622, 8.379, 15.22], [1.126, 7.818, 19.064], [5.404, 6.179, 18.632], [6.629, 9.826, 16.949], [1.496, 0.8, 18.93], [8.484, 4.255, 22.723], [1.015, 5.937, 18.29], [5.626, 2.506, 20.717], [3.236, 7.755, 22.725], [5.771, 7.441, 16.796], [8.535, 9.777, 13.594], [0.375, 2.503, 20.712], [9.63, 2.503, 22.3], [3.234, 4.255, 22.728], [4.371, 4.43, 19.032], [5.676, 4.254, 22.673], [9.632, 9.504, 22.304], [6.634, 0.886, 19.091], [9.629, 6.003, 22.3], [0.428, 0.756, 22.672], [7.982, 4.488, 17.251], [1.793, 4.255, 21.199], [2.906, 9.506, 20.913], [2.658, 0.958, 17.092], [5.628, 6.004, 20.716], [2.685, 5.4, 17.196], [6.813, 7.702, 19.131], [5.925, 4.971, 16.902], [8.486, 0.756, 22.728], [4.38, 9.505, 22.302], [7.043, 0.755, 21.202], [1.1, 2.37, 16.805], [0.164, 9.633, 18.659], [7.696, 8.163, 16.344], [3.657, 2.673, 17.519], [2.903, 2.506, 20.914], [2.907, 6.004, 20.913], [5.441, 2.76, 18.54], [5.676, 0.756, 22.674], [1.793, 0.754, 21.198], [9.217, 5.57, 12.06], [4.85, 6.219, 14.656], [8.155, 9.505, 20.919], [1.795, 7.755, 21.199], [6.669, 2.389, 16.891], [8.486, 7.752, 22.727], [0.427, 7.756, 22.671], [7.042, 4.255, 21.199], [8.975, 9.303, 17.591], [7.946, 0.736, 17.64], [0.15, 2.565, 18.6], [8.31, 3.82, 15.31], [10.275, 8.396, 11.358], [2.387, 6.068, 14.957], [9.954, 4.607, 18.039], [2.732, 5.876, 12.79], [7.484, 1.392, 14.579], [1.71, 4.069, 19.069], [10.122, 1.373, 14.418], [6.777, 8.081, 14.225], [3.033, 10.268, 13.333], [4.092, 0.109, 18.097], [5.557, 6.135, 16.004], [7.274, 2.606, 15.435], [4.253, 8.563, 13.578], [2.987, 0.6, 15.148], [9.488, 8.549, 13.692], [3.104, 4.106, 18.109], [7.122, 9.269, 13.223]]}, "structure_after_r2SCAN": {"cell_angstrom": [10.5, 10.5, 28.0], "elements": "Si O Si O O Si Si O Si O O O O Si O Si O O O O Si O Si O O Si Si Si O O O O Si O O Si O O O Si O O O Si O Si O O O O O O O Si Si O O O O O O O Si Si Si O Si O O Si O O O Hf O O O Hf Hf O Hf O O O O O O O O O O Hf O O O Hf O O O Hf O O O O O Hf O O O Hf O Hf O Hf Hf O Hf O O O O O Hf Hf O Hf Hf O O O Hf O Hf Hf O O Hf O O O Hf O Hf Hf O Be Ce O O O O O O Ce O Be Be O O Be Be Be", "tags": "000011000110111111111010000111101010110101001101010011001110000000001100122111212212122122211111112122112221221221221211122211112212211221222111111111111111111111", "positions_angstrom": [[4.75, 7.036, 8.619], [2.42, 5.132, 5.873], [0.911, 1.338, 6.138], [9.968, 1.146, 5.369], [7.336, 4.78, 12.648], [7.351, 5.648, 9.302], [4.015, 5.354, 6.251], [6.361, 6.863, 8.829], [9.177, 10.267, 5.802], [10.311, 8.017, 9.893], [1.41, 10.267, 16.57], [8.077, 5.046, 7.972], [4.089, 10.112, 11.028], [5.657, 0.2, 11.348], [6.343, 4.671, 10.158], [0.963, 9.026, 15.596], [0.654, 4.105, 10.33], [2.047, 8.847, 14.396], [4.281, 0.288, 8.748], [2.114, 9.027, 9.218], [1.81, 4.757, 9.35], [4.184, 5.686, 7.86], [3.666, 9.461, 9.532], [8.884, 2.545, 8.084], [4.571, 6.675, 5.463], [6.017, 2.934, 6.226], [1.333, 4.062, 6.467], [8.461, 1.231, 13.743], [9.518, 7.577, 12.568], [5.644, 6.568, 11.941], [6.718, 9.538, 11.621], [9.097, 10.41, 7.442], [0.797, 3.304, 11.746], [2.568, 8.235, 5.482], [3.134, 4.747, 10.281], [8.727, 3.839, 7.111], [0.64, 1.704, 11.601], [6.312, 1.14, 10.125], [7.56, 3.459, 6.021], [5.502, 7.368, 13.352], [10.188, 4.301, 6.473], [-0.325, 9.796, 12.03], [1.618, 2.688, 5.632], [0.97, 7.788, 8.835], [1.498, 6.273, 8.934], [9.847, 0.757, 11.388], [4.386, 8.223, 7.559], [8.59, 1.443, 12.126], [6.209, 0.022, 7.478], [9.578, 0.657, 9.823], [0.701, 8.116, 7.3], [10.209, 9.089, 5.282], [10.205, 4.024, 12.716], [3.268, 4.622, 11.917], [6.171, 10.5, 5.848], [0.667, 1.459, 7.738], [8.526, 5.935, 10.409], [4.773, 4.112, 12.21], [4.234, 7.896, 9.878], [5.818, 1.536, 5.386], [7.659, 10.104, 5.272], [1.819, 3.884, 7.988], [4.148, 8.184, 5.936], [5.887, 1.155, 8.587], [1.2, 8.951, 5.996], [4.926, 4.071, 5.833], [9.696, 1.158, 8.328], [5.078, 9.391, 5.346], [2.286, 3.391, 12.361], [6.028, 4.995, 11.729], [1.77, 10.483, 6.008], [5.759, 2.565, 7.797], [1.013, 7.594, 16.37], [4.704, 3.166, 22.075], [0.704, 10.17, 20.487], [1.013, 5.108, 14.839], [5.239, 0.956, 12.708], [5.711, 9.959, 18.378], [7.37, 8.416, 20.972], [4.464, 8.43, 18.498], [4.707, 6.664, 22.074], [3.561, 1.416, 22.497], [9.818, 1.485, 18.714], [6.003, 8.414, 22.444], [7.3, 4.774, 18.852], [0.706, 6.668, 20.486], [5.954, 10.168, 20.488], [9.402, 3.154, 16.965], [0.751, 4.916, 22.441], [8.48, 3.166, 20.683], [8.482, 6.666, 20.681], [10.386, 3.488, 15.137], [8.625, 7.023, 16.63], [10.001, 9.006, 14.896], [1.443, 8.471, 18.846], [5.685, 6.886, 18.395], [6.929, 10.43, 16.743], [1.836, 1.43, 18.71], [8.81, 4.916, 22.494], [1.244, 6.586, 18.141], [5.952, 3.167, 20.488], [3.562, 8.417, 22.496], [6.088, 8.015, 16.428], [8.186, 10.083, 13.846], [0.701, 3.165, 20.484], [9.956, 3.165, 22.071], [3.56, 4.917, 22.499], [4.664, 5.108, 18.81], [6.002, 4.915, 22.444], [9.959, 10.165, 22.075], [7.035, 1.481, 18.887], [9.955, 6.665, 22.072], [0.754, 1.417, 22.444], [8.288, 5.131, 17.086], [2.119, 4.916, 20.971], [3.232, 10.167, 20.684], [3.012, 1.661, 16.945], [5.955, 6.666, 20.487], [2.937, 6.068, 16.991], [7.09, 8.389, 18.875], [6.258, 5.59, 16.752], [8.813, 1.418, 22.499], [4.706, 10.166, 22.073], [7.369, 1.416, 20.973], [1.322, 2.875, 16.523], [0.475, 10.272, 18.414], [7.989, 8.767, 16.058], [3.906, 3.427, 17.22], [3.23, 3.167, 20.686], [3.233, 6.665, 20.684], [5.68, 3.384, 18.335], [6.002, 1.418, 22.446], [2.119, 1.415, 20.969], [9.016, 5.644, 12.262], [4.978, 6.361, 14.532], [8.481, 10.166, 20.691], [2.121, 8.416, 20.97], [6.937, 3.043, 16.751], [8.812, 8.413, 22.498], [0.753, 8.417, 22.443], [7.368, 4.916, 20.97], [9.295, 9.919, 17.313], [8.258, 1.37, 17.39], [0.453, 3.226, 18.368], [8.522, 4.421, 15.083], [10.016, 8.382, 11.293], [2.556, 6.488, 14.838], [10.198, 5.249, 18.007], [2.812, 5.93, 12.715], [7.319, 2.04, 14.453], [2.021, 4.711, 18.831], [9.898, 1.644, 14.413], [6.979, 7.929, 13.821], [3.441, 10.461, 13.403], [4.564, 1.09, 18.058], [5.843, 6.653, 15.776], [7.371, 3.296, 15.259], [4.497, 8.617, 13.341], [3.429, 1.07, 15.086], [9.596, 9.055, 13.405], [3.397, 4.802, 17.902], [7.178, 9.232, 13.005]]}, "run_times": ["melt and quench of 2 cells with the learned potential PET-MAD, 64 runs (162 atoms): 1,854 to 4,591 s each on 4 vCPUs (AMD EPYC, Intel Xeon).", "r²SCAN relaxation, 128 runs (162 atoms): 320 to 6,192 s each on 16 vCPUs (AMD EPYC, Intel Xeon).", "HSE06 single point, 4 runs (162 atoms): 455 to 1,738 s each on 16 vCPUs (AMD EPYC, Intel Xeon)."]}